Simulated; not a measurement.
{"formula": "Sc2MgSn2", "space_group": "P4/mbm", "property": "Mössbauer parameters", "of": {"nucleus": "119Sn"}, "method": {"name": "r²SCAN", "program": "dft", "known_error": "In our tests its isomer shifts missed 27 measured ones by 0.12 mm/s on average, and its splittings were typically a quarter off, and too large for tin(II)."}, "notes": ["The parameters are for atoms at rest. Velocities are for the γ ray of 23.87 keV. The splitting has the sign of eQVzz, for the excited level's tabulated quadrupole moment Q of −132 mb (Stone, IAEA, INDC(NDS)-0833, 2021).", "The isomer shift is against CaSnO₃ or SnO₂, from the density at the nucleus by a straight line that is fitted to the measured shifts of 27 sites. How well it ranks similar crystals hasn't been tested.", "Spin–orbit coupling is left out, which can move the gradients at and beside Sn. In our tests it moved some heavy elements' by next to nothing, and Bi's in Bi₂Se₃ by over half."], "structure": {"cell": {"a": 7.443, "c": 4.205}, "sites": [["Sc", "4g", 0.1728, 0.6728, 0], ["Mg", "2b", 0, 0, 0.5], ["Sn", "4h", 0.3666, 0.8666, 0.5]], "relaxed_in": "r²SCAN", "starting_structure": "a calculated one from the Alexandria database"}, "values": {"sites": {"Sn": {"isomer_shift_mm_per_s": 1.83, "quadrupole_splitting_mm_per_s": -1.29, "Vzz_1e21_V_per_m2": 14.1, "asymmetry": 0.78, "Vzz_axis": "at right angles to c (towards a neighbouring Sn)"}}}, "ground_state": {"method": "r²SCAN", "program": "dft", "energy_above_hull_meV_per_atom": 49, "magnetic_order": "none"}, "notes_on_the_results": {"notes": ["By Löwdin's projections, Sn's valence shell holds 1.46 s and 3.52 p electrons, of which the p orbital along the axis of Vzz holds 0.97 electrons, and the two across it 1.27 each on average. These counts move charge from anions to cations, so they compare only between sites with like neighbours, and to about 0.03 electron. In our tests such counts followed large changes of a gradient, but not always those of about 10%. In a few test crystals an s electron was worth about +3.6 mm/s of shift, and a p electron −0.4."]}, "run_times": {"this_property": ["r²SCAN single point with electric field gradients (10 atoms, 1,664 k-points): 18 s on 16 vCPUs (AMD EPYC).", "r²SCAN single point with electric field gradients (10 atoms, 784 k-points): 30 s on 4 vCPUs (AMD EPYC).", "r²SCAN single point (10 atoms, 384 k-points): 30 s on 4 vCPUs (AMD EPYC).", "Together these used 8.8 vCPU-minutes."]}}